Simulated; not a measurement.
{"formula": "TiP2H8Br6", "space_group": "P-3m1", "property": "effective masses", "method": {"name": "r²SCAN+rVV10 without spin–orbit coupling or phonons, as the bare bands' conductivity masses, averaged over each edge's carriers at 300 K", "program": "The DFT code and BoltzTraP2 26.3.1"}, "notes": ["A carrier's mass is the harmonic mean over directions.", "The distance to the next band is the least at one k-point, among the states within 0.1 eV of the edge.", "Coordinates of k are in the reciprocal axes of the conventional cell."], "caution": "Some of these results are doubtful; see the notes after them.", "values": {"electron_mass_mₑ": 5.0, "electron_masses_by_direction_mₑ": {"in the ab plane": 3.9, "along c": 11}, "electron_density_of_states_mass_mₑ": 11, "effective_density_of_conduction_states_at_300_K_per_cm3": 9e+20, "conduction_bottom_at": "L", "distance_to_the_next_conduction_band_eV": 0.0, "hole_mass_mₑ": 4.1, "hole_masses_by_direction_mₑ": {"in the ab plane": 3.5, "along c": 6.1}, "hole_density_of_states_mass_mₑ": 7.7, "effective_density_of_valence_states_at_300_K_per_cm3": 5.3e+20, "valence_top_at": "Γ", "distance_to_the_next_valence_band_eV": 0.0}, "structure": {"cell": {"a": 7.477, "c": 6.441}, "sites": [["Ti", "1a", 0, 0, 0], ["P", "2d", "1/3", "2/3", 0.2876], ["H", "2d", "1/3", "2/3", 0.0698], ["H", "6i", 0.2313, 0.7687, 0.3597], ["Br", "6i", 0.1596, 0.8404, 0.777]], "relaxed_in": "r²SCAN+rVV10", "starting_structure": "a calculated one, made by putting other elements into a structure from the Materials Project or the Crystallography Open Database and relaxing it with the learned potential PET-OMat"}, "ground_state": {"method": "r²SCAN+rVV10", "program": "dft", "energy_above_hull_meV_per_atom": 3, "magnetic_order": "none"}, "notes_on_the_results": {"notes": ["With spin–orbit coupling the valence top is at a point near k = (0, 0, 0.25), so the holes' masses may differ from these.", "The remaining notes are on the crystal's structure and ground state.", "In our tests on crystals of molecules, so narrow a gap in r²SCAN+rVV10 was typically 25 to 40% narrower than HSE06's."], "on_the_method": {"known_error": "We have no test on crystals of molecules or on bands as narrow as its electrons' and holes', whose masses depend strongly on the functional, and whose real carriers often hop as small polarons."}}, "run_times": {"this_property": ["r²SCAN+rVV10 single point with band energies, 5 runs (17 atoms, 36 k-points): from 6 s (bands at 27 k-points) to 13 s (bands at 320 k-points) on 16 vCPUs (Intel Xeon), summing to 51 s.", "BoltzTraP2, band interpolation and Boltzmann transport (17 atoms, 9 bands, 401 irreducible k-points): 6 s on 4 vCPUs (AMD EPYC).", "Together these used 14 vCPU-minutes."]}}